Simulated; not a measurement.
{"formula": "Sr4AsBr5", "space_group": "C2/m", "property": "relaxed structure and formation energy", "method": {"name": "r²SCAN+rVV10", "program": "dft"}, "notes": ["A learned potential took the relaxation's first steps, and DFT finished it. No distortion of lower symmetry was looked for, except any that an order of spins or orbitals brings, so the crystal may be unstable against one.", "The hull is built from a list of measured and predicted phases of these elements, in the same method. Most of those were relaxed by a learned potential and then loosely by DFT, which in a few left the potential's cell as it was.", "A label such as Sr1 counts that element's sites, in the structure's order.", "Our list of phases has no other structure of this formula, so none was compared.", "The gap of a halide in r²SCAN+rVV10 is typically 25 to 35% too narrow, by our tests."], "structure": {"cell": {"a": 19.257, "b": 4.507, "c": 8.607, "beta": 108.7}, "sites": [["Sr", "4i", 0.168, 0, 0.1256], ["Sr", "4i", 0.497, 0, 0.7568], ["As", "2a", 0, 0, 0], ["Br", "2c", 0, 0, 0.5], ["Br", "4i", 0.3318, 0, 0.1305], ["Br", "4i", 0.3285, 0, 0.6358]], "relaxed_in": "r²SCAN+rVV10", "before_relaxation": {"source": "a calculated one from the Alexandria database", "space_group": "C2/m", "cell": {"a": 19.513, "b": 4.552, "c": 8.862, "beta": 106.48}, "sites": [["Sr", "4i", 0.1644, 0, 0.1142], ["Sr", "4i", 0.4991, 0, 0.761], ["As", "2a", 0, 0, 0], ["Br", "2c", 0, 0, 0.5], ["Br", "4i", 0.3306, 0, 0.1308], ["Br", "4i", 0.333, 0, 0.6551]]}}, "values": {"formation_energy_eV_per_atom": -2.179, "energy_above_hull_meV_per_atom": 20, "cohesive_energy_eV_per_atom": 4.0, "band_gap_eV": 2.16, "gap_is_direct": false, "least_direct_gap_eV": 2.18, "density_g_per_cm3": 3.87, "volume_Å3_per_atom": 35.38, "magnetic_order": "none", "dimensions_of_bonding": 3, "is_polar": false, "nearest_neighbours_Å": {"Sr–Br": 3.04, "Sr–As": 3.06}, "neighbours": {"Sr1": "5 Br (2 at 3.04, 1 at 3.14 and 2 at 3.15 Å) and 1 As at 3.06 Å [SrBr₅As octahedron, angles 77 to 101°]", "Sr2": "2 As at 3.06 Å and 4 Br (1 at 3.07, 1 at 3.12 and 2 at 3.17 Å) [SrAs₂Br₄ octahedron, angles 87 to 95°]", "As": "6 Sr at 3.06 Å", "Br1": "4 Sr at 3.17 Å", "Br2": "4 Sr (1 at 3.12, 1 at 3.14 and 2 at 3.15 Å)", "Br3": "3 Sr (2 at 3.04 and 1 at 3.07 Å)"}, "lowest_mixture_of_other_formulas": [{"formula": "Sr3AsBr3", "space_group": "Pm-3m", "share_of_atoms": 0.7, "formation_energy_eV_per_atom": -2.103, "structure_is_by_analogy": true}, {"formula": "SrBr2", "space_group": "P4/n", "share_of_atoms": 0.3, "formation_energy_eV_per_atom": -2.424, "structure_is_from": "the Materials Project"}], "energy_above_that_mixture_meV_per_atom": 20}, "notes_on_the_results": {"notes": ["Through its 1 As and 5 Br, Sr1 shares edges with 8 Sr, and corners with 2 Sr (Sr–As/Br–Sr 164 to 180°). Through its 2 As and 4 Br, Sr2 shares edges with 8 Sr, and corners with 5 Sr (Sr–As/Br–Sr 164 to 180°).", "The formation energy is relative to fcc Sr (ferromagnetic in r²SCAN+rVV10, unlike the real metal; the moments lower that metal by about 8 meV per Sr atom), grey As and solid Br₂.", "No moments survive from a start with parallel spins.", "The band gap is indirect, from Γ to the zone-boundary point k = (1, 0, 0). The least direct gap lies at the zone-boundary point k = (1, 0, 0). Here k is in the reciprocal axes of the conventional cell."], "on_the_method": {"known_error": "On compounds with a large volume per atom in our tests, it missed measured formation enthalpies by 0.06 eV per atom and volumes by 1.7% on average. Its competing phases and elements may have used any of our builds. Put on one zero, their energies agreed within 0.13 meV per atom in nine of ten, but about one magnetic run in fifty ended in another state."}}, "run_times": {"relaxation_and_ground_state": ["The learned potential PET-MAD, first guess at the structure, which DFT may not use (10 atoms): 13 s on 4 vCPUs (AMD EPYC).", "r²SCAN+rVV10 single point (10 atoms, 24 k-points, spin-polarised): 19 s on 4 vCPUs (Intel Xeon).", "r²SCAN+rVV10 relaxation, 2 runs (10 atoms): 7 s (24 k-points, 6 steps) and 7 s (135 k-points, 2 steps) on 16 vCPUs (AMD EPYC).", "r²SCAN+rVV10 single point with band energies (10 atoms, 36 k-points, bands at 65 k-points): 7 s on 16 vCPUs (AMD EPYC).", "r²SCAN+rVV10 single point with band energies (10 atoms, 36 k-points, bands at 10 k-points): 10 s on 4 vCPUs (AMD EPYC).", "Together these used 8.4 vCPU-minutes."]}}